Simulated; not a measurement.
{"material": "amorphous Sr₀.₇Y₀.₃O₁.₁₅ on GaN", "family": "amorphous insulators on GaN and silicon carbide", "design": {"channel": "GaN", "host": "Sr", "guest": "Y", "share": 0.3, "nitrogen": 0}, "what": "one periodic stack of partly crystallised Sr₀.₇Y₀.₃O₁.₁₅ and GaN(0001), with two interfaces", "formula": "Ga120Sr33Y14H18N120O63", "method": "Quenched from the melt with the learned potential PET-MAD, and partly relaxed in r²SCAN with the channel's inner planes held. The barriers use this stack's line-up, HSE06 edges for the channel, and dielectric-dependent PBE0 edges for the vibrating glass. The channel is two mirrored halves, whose backs are capped with hydrogen and face each other across a gap.", "check_against_measurements": {"summary": "Barriers for holes were compared with 18 photoemission values from three groups, mostly of simple oxides on GaN. A change of insulator within one group's values was 0.63 eV off, against 1.03 eV for predicting no change, but among the metal oxides alone it was hardly better than predicting no change. Barriers for electrons failed the same check (1.6 eV off, no better than no change), and oxynitrides, the interface's own dipole and the other properties are unchecked.", "properties": {"barrier for holes": {"bar": "missed, with an error in a change of 0.63 eV, where 0.5 was allowed and predicting no change gives 1.03", "least_change_taken_as_resolved": "0.65 eV"}}, "failed": {"barrier for electrons": "an error in a change of 1.63 eV, against a bar of 0.50 and 1.60 for predicting no change"}}, "known_limit": "Against 12 measured cases on GaN and SiC, ten of this method's conduction edges were within about 0.8 eV, as often high as low. MgO's was about 3 eV too low, and that of an oxide of Al and Ti 1.5 eV too high. So a change in the barrier for electrons between insulators was no better than predicting none.", "caveats": ["By our own rule, a cell is partly crystallised if its cations' strongest Bragg peak is over half a perfect crystal's. Glassy ones have 0.15 to 0.4 of it, and some lie between.", "The hybrid's gaps of these glasses can miss those of real films by about 2 eV either way. Silica's is 9.9 eV against a measured 8.9 (Afanas'ev and Stesmans, 2000), and MgO's barriers on GaN are 2.3 eV for holes and 0.1 for electrons, against a measured 1.2 and 2.8 (Supardan and colleagues, 2019)."], "quench_ps": 13.8, "partly_crystallised": true, "strongest_bragg_peak_of_the_cations": 0.545, "barriers_ev": {"electrons": 0.764, "holes": 0.752}, "r2scan_gap_at_one_k_point_ev": 2.158, "largest_force_left_ev_angstrom": 0.697, "structure_from_learned_potential": {"lattice_angstrom": [[9.567, 5.524, 0.0], [-9.567, 5.524, 0.0], [0.0, 0.0, 49.244]], "sites_fractional": [["Ga", 0.0185, 0.5023, 0.568], ["Ga", 0.1794, 0.8439, 0.5697], ["Ga", 0.9989, 0.9983, 0.5722], ["Ga", 0.1696, 0.3508, 0.5664], ["Ga", 0.3204, 0.6475, 0.5682], ["Ga", 0.3362, 0.1835, 0.5728], ["Ga", 0.503, 0.5117, 0.5707], ["Ga", 0.663, 0.8268, 0.5623], ["Ga", 0.5157, 0.0002, 0.5723], ["Ga", 0.6659, 0.3287, 0.571], ["Ga", 0.8399, 0.6647, 0.5718], ["Ga", 0.8387, 0.17, 0.5711], ["N", 0.1713, 0.6758, 0.5553], ["N", 0.3479, 0.0144, 0.5591], ["N", 0.1621, 0.1719, 0.5586], ["N", 0.3406, 0.4995, 0.5533], ["N", 0.4919, 0.8229, 0.5573], ["N", 0.5059, 0.3439, 0.5579], ["N", 0.6766, 0.6672, 0.556], ["N", 0.8315, 0.9981, 0.5578], ["N", 0.6728, 0.1666, 0.5567], ["N", 0.8415, 0.4974, 0.5589], ["N", 0.0051, 0.8361, 0.5579], ["N", 0.997, 0.3308, 0.5544], ["Ga", 0.1668, 0.6682, 0.5161], ["Ga", 0.3363, 0.0032, 0.5185], ["Ga", 0.1666, 0.1668, 0.5179], ["Ga", 0.3349, 0.5, 0.5151], ["Ga", 0.4969, 0.8327, 0.5165], ["Ga", 0.5004, 0.3344, 0.518], ["Ga", 0.6677, 0.6641, 0.5162], ["Ga", 0.8356, 0.0022, 0.5168], ["Ga", 0.6674, 0.1669, 0.5175], ["Ga", 0.8339, 0.4991, 0.518], ["Ga", 0.0004, 0.8334, 0.5179], ["Ga", 0.9989, 0.3327, 0.5157], ["N", 0.0, 0.5, 0.504], ["N", 0.1667, 0.8333, 0.504], ["N", 0.0, 0.0, 0.504], ["N", 0.1667, 0.3333, 0.504], ["N", 0.3333, 0.6667, 0.504], ["N", 0.3333, 0.1667, 0.504], ["N", 0.5, 0.5, 0.504], ["N", 0.6667, 0.8333, 0.504], ["N", 0.5, 0.0, 0.504], ["N", 0.6667, 0.3333, 0.504], ["N", 0.8333, 0.6667, 0.504], ["N", 0.8333, 0.1667, 0.504], ["Ga", 0.0, 0.5, 0.4643], ["Ga", 0.1667, 0.8333, 0.4643], ["Ga", 0.0, 0.0, 0.4643], ["Ga", 0.1667, 0.3333, 0.4643], ["Ga", 0.3333, 0.6667, 0.4643], ["Ga", 0.3333, 0.1667, 0.4643], ["Ga", 0.5, 0.5, 0.4643], ["Ga", 0.6667, 0.8333, 0.4643], ["Ga", 0.5, 0.0, 0.4643], ["Ga", 0.6667, 0.3333, 0.4643], ["Ga", 0.8333, 0.6667, 0.4643], ["Ga", 0.8333, 0.1667, 0.4643], ["N", 0.1667, 0.6667, 0.4513], ["N", 0.3333, 1.0, 0.4513], ["N", 0.1667, 0.1667, 0.4513], ["N", 0.3333, 0.5, 0.4513], ["N", 0.5, 0.8333, 0.4513], ["N", 0.5, 0.3333, 0.4513], ["N", 0.6667, 0.6667, 0.4513], ["N", 0.8333, 1.0, 0.4513], ["N", 0.6667, 0.1667, 0.4513], ["N", 0.8333, 0.5, 0.4513], ["N", 0.0, 0.8333, 0.4513], ["N", 1.0, 0.3333, 0.4513], ["Ga", 0.1667, 0.6667, 0.4115], ["Ga", 0.3333, 1.0, 0.4115], ["Ga", 0.1667, 0.1667, 0.4115], ["Ga", 0.3333, 0.5, 0.4115], ["Ga", 0.5, 0.8333, 0.4115], ["Ga", 0.5, 0.3333, 0.4115], ["Ga", 0.6667, 0.6667, 0.4115], ["Ga", 0.8333, 1.0, 0.4115], ["Ga", 0.6667, 0.1667, 0.4115], ["Ga", 0.8333, 0.5, 0.4115], ["Ga", 0.0, 0.8333, 0.4115], ["Ga", 1.0, 0.3333, 0.4115], ["N", 0.0, 0.5, 0.3985], ["N", 0.1667, 0.8333, 0.3985], ["N", 0.0, 0.0, 0.3985], ["N", 0.1667, 0.3333, 0.3985], ["N", 0.3333, 0.6667, 0.3985], ["N", 0.3333, 0.1667, 0.3985], ["N", 0.5, 0.5, 0.3985], ["N", 0.6667, 0.8333, 0.3985], ["N", 0.5, 0.0, 0.3985], ["N", 0.6667, 0.3333, 0.3985], ["N", 0.8333, 0.6667, 0.3985], ["N", 0.8333, 0.1667, 0.3985], ["Ga", 0.0, 0.5, 0.3588], ["Ga", 0.1667, 0.8333, 0.3588], ["Ga", 0.0, 0.0, 0.3588], ["Ga", 0.1667, 0.3333, 0.3588], ["Ga", 0.3333, 0.6667, 0.3588], ["Ga", 0.3333, 0.1667, 0.3588], ["Ga", 0.5, 0.5, 0.3588], ["Ga", 0.6667, 0.8333, 0.3588], ["Ga", 0.5, 0.0, 0.3588], ["Ga", 0.6667, 0.3333, 0.3588], ["Ga", 0.8333, 0.6667, 0.3588], ["Ga", 0.8333, 0.1667, 0.3588], ["N", 0.1667, 0.6667, 0.3458], ["N", 0.3333, 1.0, 0.3458], ["N", 0.1667, 0.1667, 0.3458], ["N", 0.3333, 0.5, 0.3458], ["N", 0.5, 0.8333, 0.3458], ["N", 0.5, 0.3333, 0.3458], ["N", 0.6667, 0.6667, 0.3458], ["N", 0.8333, 1.0, 0.3458], ["N", 0.6667, 0.1667, 0.3458], ["N", 0.8333, 0.5, 0.3458], ["N", 0.0, 0.8333, 0.3458], ["N", 1.0, 0.3333, 0.3458], ["H", 0.3333, 1.0, 0.3251], ["H", 0.1667, 0.1667, 0.3251], ["H", 0.3333, 0.5, 0.3251], ["H", 0.5, 0.8333, 0.3251], ["H", 0.6667, 0.6667, 0.3251], ["H", 0.6667, 0.1667, 0.3251], ["H", 0.8333, 0.5, 0.3251], ["H", 0.0, 0.8333, 0.3251], ["H", 1.0, 0.3333, 0.3251], ["Ga", 0.9807, 0.4918, 0.9974], ["Ga", 0.1749, 0.8321, 0.9989], ["Ga", 0.0059, 0.0037, 0.9992], ["Ga", 0.174, 0.3509, 0.9996], ["Ga", 0.3323, 0.6635, 0.0072], ["Ga", 0.3272, 0.1681, 0.9997], ["Ga", 0.5185, 0.4959, 0.9991], ["Ga", 0.655, 0.8277, 0.9999], ["Ga", 0.505, 0.009, 0.009], ["Ga", 0.6586, 0.3191, 0.9969], ["Ga", 0.8379, 0.6768, 0.9987], ["Ga", 0.846, 0.1655, 0.9981], ["N", 0.1603, 0.6579, 0.012], ["N", 0.3338, 0.003, 0.0136], ["N", 0.1659, 0.1771, 0.0131], ["N", 0.35, 0.5053, 0.0134], ["N", 0.4941, 0.8352, 0.0155], ["N", 0.499, 0.3248, 0.0133], ["N", 0.6684, 0.6696, 0.0132], ["N", 0.8308, 0.9923, 0.012], ["N", 0.6795, 0.1675, 0.0139], ["N", 0.8199, 0.4975, 0.0118], ["N", 0.0116, 0.838, 0.0127], ["N", 0.0013, 0.3388, 0.0126], ["Ga", 0.163, 0.6651, 0.0529], ["Ga", 0.3307, 0.0004, 0.0536], ["Ga", 0.1661, 0.1679, 0.0524], ["Ga", 0.3355, 0.4979, 0.0534], ["Ga", 0.5011, 0.8333, 0.0551], ["Ga", 0.5004, 0.3321, 0.0525], ["Ga", 0.6671, 0.6666, 0.0525], ["Ga", 0.8335, 0.9994, 0.0519], ["Ga", 0.6719, 0.1707, 0.0535], ["Ga", 0.8309, 0.4997, 0.0516], ["Ga", 0.0008, 0.834, 0.0522], ["Ga", 0.0002, 0.3343, 0.0521], ["N", 0.0, 0.5, 0.0657], ["N", 0.1667, 0.8333, 0.0657], ["N", 0.0, 0.0, 0.0657], ["N", 0.1667, 0.3333, 0.0657], ["N", 0.3333, 0.6667, 0.0657], ["N", 0.3333, 0.1667, 0.0657], ["N", 0.5, 0.5, 0.0657], ["N", 0.6667, 0.8333, 0.0657], ["N", 0.5, 0.0, 0.0657], ["N", 0.6667, 0.3333, 0.0657], ["N", 0.8333, 0.6667, 0.0657], ["N", 0.8333, 0.1667, 0.0657], ["Ga", 0.0, 0.5, 0.1055], ["Ga", 0.1667, 0.8333, 0.1055], ["Ga", 0.0, 0.0, 0.1055], ["Ga", 0.1667, 0.3333, 0.1055], ["Ga", 0.3333, 0.6667, 0.1055], ["Ga", 0.3333, 0.1667, 0.1055], ["Ga", 0.5, 0.5, 0.1055], ["Ga", 0.6667, 0.8333, 0.1055], ["Ga", 0.5, 0.0, 0.1055], ["Ga", 0.6667, 0.3333, 0.1055], ["Ga", 0.8333, 0.6667, 0.1055], ["Ga", 0.8333, 0.1667, 0.1055], ["N", 0.1667, 0.6667, 0.1185], ["N", 0.3333, 1.0, 0.1185], ["N", 0.1667, 0.1667, 0.1185], ["N", 0.3333, 0.5, 0.1185], ["N", 0.5, 0.8333, 0.1185], ["N", 0.5, 0.3333, 0.1185], ["N", 0.6667, 0.6667, 0.1185], ["N", 0.8333, 1.0, 0.1185], ["N", 0.6667, 0.1667, 0.1185], ["N", 0.8333, 0.5, 0.1185], ["N", 0.0, 0.8333, 0.1185], ["N", 1.0, 0.3333, 0.1185], ["Ga", 0.1667, 0.6667, 0.1582], ["Ga", 0.3333, 1.0, 0.1582], ["Ga", 0.1667, 0.1667, 0.1582], ["Ga", 0.3333, 0.5, 0.1582], ["Ga", 0.5, 0.8333, 0.1582], ["Ga", 0.5, 0.3333, 0.1582], ["Ga", 0.6667, 0.6667, 0.1582], ["Ga", 0.8333, 1.0, 0.1582], ["Ga", 0.6667, 0.1667, 0.1582], ["Ga", 0.8333, 0.5, 0.1582], ["Ga", 0.0, 0.8333, 0.1582], ["Ga", 1.0, 0.3333, 0.1582], ["N", 0.0, 0.5, 0.1712], ["N", 0.1667, 0.8333, 0.1712], ["N", 0.0, 0.0, 0.1712], ["N", 0.1667, 0.3333, 0.1712], ["N", 0.3333, 0.6667, 0.1712], ["N", 0.3333, 0.1667, 0.1712], ["N", 0.5, 0.5, 0.1712], ["N", 0.6667, 0.8333, 0.1712], ["N", 0.5, 0.0, 0.1712], ["N", 0.6667, 0.3333, 0.1712], ["N", 0.8333, 0.6667, 0.1712], ["N", 0.8333, 0.1667, 0.1712], ["Ga", 0.0, 0.5, 0.211], ["Ga", 0.1667, 0.8333, 0.211], ["Ga", 0.0, 0.0, 0.211], ["Ga", 0.1667, 0.3333, 0.211], ["Ga", 0.3333, 0.6667, 0.211], ["Ga", 0.3333, 0.1667, 0.211], ["Ga", 0.5, 0.5, 0.211], ["Ga", 0.6667, 0.8333, 0.211], ["Ga", 0.5, 0.0, 0.211], ["Ga", 0.6667, 0.3333, 0.211], ["Ga", 0.8333, 0.6667, 0.211], ["Ga", 0.8333, 0.1667, 0.211], ["N", 0.1667, 0.6667, 0.224], ["N", 0.3333, 1.0, 0.224], ["N", 0.1667, 0.1667, 0.224], ["N", 0.3333, 0.5, 0.224], ["N", 0.5, 0.8333, 0.224], ["N", 0.5, 0.3333, 0.224], ["N", 0.6667, 0.6667, 0.224], ["N", 0.8333, 1.0, 0.224], ["N", 0.6667, 0.1667, 0.224], ["N", 0.8333, 0.5, 0.224], ["N", 0.0, 0.8333, 0.224], ["N", 1.0, 0.3333, 0.224], ["H", 0.3333, 1.0, 0.2447], ["H", 0.1667, 0.1667, 0.2447], ["H", 0.3333, 0.5, 0.2447], ["H", 0.5, 0.8333, 0.2447], ["H", 0.6667, 0.6667, 0.2447], ["H", 0.6667, 0.1667, 0.2447], ["H", 0.8333, 0.5, 0.2447], ["H", 0.0, 0.8333, 0.2447], ["H", 1.0, 0.3333, 0.2447], ["O", 0.0639, 0.7788, 0.8466], ["Y", 0.9717, 0.2235, 0.6921], ["Sr", 0.8044, 0.2778, 0.9326], ["Sr", 0.9472, 0.5511, 0.8679], ["Sr", 0.9734, 0.5513, 0.6851], ["Sr", 0.1042, 0.1287, 0.751], ["O", 0.3542, 0.0546, 0.9157], ["Sr", 0.6357, 0.2455, 0.7005], ["O", 0.5845, 0.8144, 0.9654], ["O", 0.4846, 0.8492, 0.7838], ["O", 0.1546, 0.3235, 0.7228], ["Sr", 0.302, 0.5554, 0.7], ["Y", 0.2603, 0.2064, 0.8771], ["O", 0.6011, 0.2171, 0.964], ["O", 0.2843, 0.2117, 0.7846], ["O", 0.7538, 0.4018, 0.6617], ["O", 0.7566, 0.4932, 0.8377], ["O", 0.85, 0.0207, 0.7189], ["O", 0.8893, 0.1945, 0.6072], ["O", 0.327, 0.3441, 0.9156], ["Sr", 0.4017, 0.0584, 0.6265], ["O", 0.0089, 0.7248, 0.9104], ["O", 0.411, 0.785, 0.6742], ["O", 0.5244, 0.9983, 0.7201], ["Y", 0.6266, 0.8969, 0.6952], ["O", 0.568, 0.9915, 0.6077], ["O", 0.1593, 0.6345, 0.7231], ["O", 0.5625, 0.4765, 0.9629], ["O", 0.1991, 0.975, 0.7241], ["O", 0.98, 0.9798, 0.6097], ["Sr", 0.7467, 0.9377, 0.6296], ["O", 0.0951, 0.4148, 0.6644], ["O", 0.6876, 0.0174, 0.9085], ["Sr", 0.4778, 0.9483, 0.9416], ["O", 0.8525, 0.7397, 0.9639], ["O", 0.1779, 0.5009, 0.5935], ["Sr", 0.8355, 0.3316, 0.8071], ["O", 0.4189, 0.7831, 0.8545], ["O", 0.0988, 0.8032, 0.6675], ["O", 0.5407, 0.6949, 0.7234], ["Y", 0.7711, 0.256, 0.635], ["O", 0.3749, 0.7254, 0.9125], ["O", 0.7202, 0.8359, 0.8523], ["Sr", 0.9394, 0.8733, 0.8728], ["Y", 0.587, 0.8228, 0.8868], ["Sr", 0.1195, 0.226, 0.6282], ["Sr", 0.2139, 0.6796, 0.8078], ["O", 0.0824, 0.1172, 0.8485], ["O", 0.8869, 0.1689, 0.962], ["Sr", 0.3943, 0.9951, 0.7614], ["O", 0.8819, 0.323, 0.7211], ["Y", 0.0658, 0.436, 0.7509], ["O", 0.6836, 0.3915, 0.9092], ["Y", 0.1493, 0.9561, 0.9383], ["O", 0.5298, 0.3773, 0.7212], ["O", 0.6138, 0.606, 0.7895], ["Sr", 0.2113, 0.0314, 0.8182], ["Y", 0.7926, 0.6051, 0.93], ["O", 0.7239, 0.7934, 0.6707], ["Sr", 0.5273, 0.3598, 0.77], ["O", 0.1954, 0.8451, 0.6067], ["Y", 0.1144, 0.2461, 0.9377], ["Sr", 0.6044, 0.2677, 0.8634], ["O", 0.0326, 0.0312, 0.9626], ["Sr", 0.1824, 0.3318, 0.8116], ["Sr", 0.8067, 0.9288, 0.9419], ["Sr", 0.0424, 0.7357, 0.7445], ["Sr", 0.7495, 0.1138, 0.7517], ["Sr", 0.3435, 0.6018, 0.6373], ["O", 0.9291, 0.4891, 0.9614], ["O", 0.834, 0.6529, 0.609], ["Sr", 0.6091, 0.9471, 0.8245], ["O", 0.7362, 0.1738, 0.8461], ["O", 0.2241, 0.8336, 0.9628], ["Sr", 0.9588, 0.8964, 0.6936], ["O", 0.7501, 0.1026, 0.6663], ["O", 0.0676, 0.0635, 0.9072], ["Y", 0.0194, 0.8175, 0.6281], ["O", 0.2094, 0.4311, 0.9646], ["O", 0.0766, 0.4608, 0.8426], ["O", 0.4955, 0.5812, 0.6043], ["O", 0.4146, 0.1034, 0.6734], ["Sr", 0.2578, 0.5232, 0.8758], ["O", 0.4489, 0.482, 0.6696], ["O", 0.6158, 0.1996, 0.7791], ["Sr", 0.286, 0.8796, 0.8768], ["Sr", 0.9205, 0.1819, 0.8707], ["Y", 0.4843, 0.6717, 0.7668], ["Sr", 0.589, 0.5807, 0.8375], ["Sr", 0.4517, 0.5859, 0.9403], ["O", 0.3227, 0.2117, 0.609], ["Sr", 0.3174, 0.2435, 0.6917], ["O", 0.688, 0.714, 0.9101], ["O", 0.0432, 0.3622, 0.9084], ["O", 0.9814, 0.5444, 0.7805], ["Y", 0.4749, 0.2771, 0.936], ["Y", 0.3074, 0.9024, 0.6926], ["O", 0.8489, 0.6571, 0.7123], ["Sr", 0.6071, 0.4739, 0.6323], ["O", 0.158, 0.8508, 0.7869], ["O", 0.6384, 0.2946, 0.6076], ["O", 0.269, 0.5308, 0.7784], ["O", 0.3019, 0.1573, 0.9631], ["Sr", 0.9031, 0.6816, 0.8051], ["O", 0.972, 0.2426, 0.7788], ["O", 0.3621, 0.1051, 0.8571], ["Sr", 0.1388, 0.6055, 0.9379], ["O", 0.3586, 0.4056, 0.8532], ["O", 0.0782, 0.1227, 0.6709], ["Y", 0.6328, 0.5857, 0.7007]]}, "structure_after_r2scan": {"lattice_angstrom": [[9.567, 5.524, 0.0], [-9.567, 5.524, 0.0], [0.0, 0.0, 49.244]], "sites_fractional": [["Ga", 0.0091, 0.4991, 0.5665], ["Ga", 0.1788, 0.8417, 0.5708], ["Ga", 0.9968, 0.9981, 0.5722], ["Ga", 0.173, 0.3516, 0.5674], ["Ga", 0.3215, 0.6426, 0.5687], ["Ga", 0.336, 0.1811, 0.5735], ["Ga", 0.5071, 0.5133, 0.5685], ["Ga", 0.6563, 0.8178, 0.5658], ["Ga", 0.5097, 0.989, 0.5717], ["Ga", 0.6639, 0.3235, 0.5713], ["Ga", 0.8384, 0.6628, 0.5714], ["Ga", 0.8363, 0.1686, 0.5715], ["N", 0.1699, 0.6706, 0.5564], ["N", 0.3464, 0.0111, 0.5591], ["N", 0.1628, 0.1711, 0.5589], ["N", 0.341, 0.497, 0.5526], ["N", 0.4896, 0.8163, 0.5561], ["N", 0.5055, 0.3412, 0.5579], ["N", 0.6806, 0.6681, 0.5548], ["N", 0.8265, 0.9939, 0.5585], ["N", 0.6685, 0.1603, 0.557], ["N", 0.8362, 0.494, 0.558], ["N", 0.0059, 0.8353, 0.5581], ["N", 0.9987, 0.3306, 0.555], ["Ga", 0.1676, 0.6686, 0.5167], ["Ga", 0.3362, 0.0029, 0.5188], ["Ga", 0.1667, 0.1671, 0.5183], ["Ga", 0.3345, 0.4998, 0.5148], ["Ga", 0.4979, 0.8318, 0.5166], ["Ga", 0.5004, 0.334, 0.5181], ["Ga", 0.6686, 0.6661, 0.516], ["Ga", 0.8336, 0.0004, 0.5178], ["Ga", 0.6668, 0.1659, 0.5178], ["Ga", 0.8327, 0.4989, 0.5177], ["Ga", 0.0005, 0.8334, 0.5182], ["Ga", 0.9993, 0.3321, 0.516], ["N", 0.0, 0.5, 0.504], ["N", 0.1667, 0.8333, 0.504], ["N", 0.0, 0.0, 0.504], ["N", 0.1667, 0.3333, 0.504], ["N", 0.3333, 0.6667, 0.504], ["N", 0.3333, 0.1667, 0.504], ["N", 0.5, 0.5, 0.504], ["N", 0.6667, 0.8333, 0.504], ["N", 0.5, 0.0, 0.504], ["N", 0.6667, 0.3333, 0.504], ["N", 0.8333, 0.6667, 0.504], ["N", 0.8333, 0.1667, 0.504], ["Ga", 0.0, 0.5, 0.4643], ["Ga", 0.1667, 0.8333, 0.4643], ["Ga", 0.0, 0.0, 0.4643], ["Ga", 0.1667, 0.3333, 0.4643], ["Ga", 0.3333, 0.6667, 0.4643], ["Ga", 0.3333, 0.1667, 0.4643], ["Ga", 0.5, 0.5, 0.4643], ["Ga", 0.6667, 0.8333, 0.4643], ["Ga", 0.5, 0.0, 0.4643], ["Ga", 0.6667, 0.3333, 0.4643], ["Ga", 0.8333, 0.6667, 0.4643], ["Ga", 0.8333, 0.1667, 0.4643], ["N", 0.1667, 0.6667, 0.4513], ["N", 0.3333, 1.0, 0.4513], ["N", 0.1667, 0.1667, 0.4513], ["N", 0.3333, 0.5, 0.4513], ["N", 0.5, 0.8333, 0.4513], ["N", 0.5, 0.3333, 0.4513], ["N", 0.6667, 0.6667, 0.4513], ["N", 0.8333, 1.0, 0.4513], ["N", 0.6667, 0.1667, 0.4513], ["N", 0.8333, 0.5, 0.4513], ["N", 0.0, 0.8333, 0.4513], ["N", 1.0, 0.3333, 0.4513], ["Ga", 0.1667, 0.6667, 0.4115], ["Ga", 0.3333, 1.0, 0.4115], ["Ga", 0.1667, 0.1667, 0.4115], ["Ga", 0.3333, 0.5, 0.4115], ["Ga", 0.5, 0.8333, 0.4115], ["Ga", 0.5, 0.3333, 0.4115], ["Ga", 0.6667, 0.6667, 0.4115], ["Ga", 0.8333, 1.0, 0.4115], ["Ga", 0.6667, 0.1667, 0.4115], ["Ga", 0.8333, 0.5, 0.4115], ["Ga", 0.0, 0.8333, 0.4115], ["Ga", 1.0, 0.3333, 0.4115], ["N", 0.0, 0.5, 0.3985], ["N", 0.1667, 0.8333, 0.3985], ["N", 0.0, 0.0, 0.3985], ["N", 0.1667, 0.3333, 0.3985], ["N", 0.3333, 0.6667, 0.3985], ["N", 0.3333, 0.1667, 0.3985], ["N", 0.5, 0.5, 0.3985], ["N", 0.6667, 0.8333, 0.3985], ["N", 0.5, 0.0, 0.3985], ["N", 0.6667, 0.3333, 0.3985], ["N", 0.8333, 0.6667, 0.3985], ["N", 0.8333, 0.1667, 0.3985], ["Ga", 0.0, 0.5, 0.3588], ["Ga", 0.1667, 0.8333, 0.3588], ["Ga", 0.0, 0.0, 0.3588], ["Ga", 0.1667, 0.3333, 0.3588], ["Ga", 0.3333, 0.6667, 0.3588], ["Ga", 0.3333, 0.1667, 0.3588], ["Ga", 0.5, 0.5, 0.3588], ["Ga", 0.6667, 0.8333, 0.3588], ["Ga", 0.5, 0.0, 0.3588], ["Ga", 0.6667, 0.3333, 0.3588], ["Ga", 0.8333, 0.6667, 0.3588], ["Ga", 0.8333, 0.1667, 0.3588], ["N", 0.1667, 0.6667, 0.3458], ["N", 0.3333, 1.0, 0.3458], ["N", 0.1667, 0.1667, 0.3458], ["N", 0.3333, 0.5, 0.3458], ["N", 0.5, 0.8333, 0.3458], ["N", 0.5, 0.3333, 0.3458], ["N", 0.6667, 0.6667, 0.3458], ["N", 0.8333, 1.0, 0.3458], ["N", 0.6667, 0.1667, 0.3458], ["N", 0.8333, 0.5, 0.3458], ["N", 0.0, 0.8333, 0.3458], ["N", 1.0, 0.3333, 0.3458], ["H", 0.3333, 1.0, 0.3251], ["H", 0.1667, 0.1667, 0.3251], ["H", 0.3333, 0.5, 0.3251], ["H", 0.5, 0.8333, 0.3251], ["H", 0.6667, 0.6667, 0.3251], ["H", 0.6667, 0.1667, 0.3251], ["H", 0.8333, 0.5, 0.3251], ["H", 0.0, 0.8333, 0.3251], ["H", 1.0, 0.3333, 0.3251], ["Ga", 0.9792, 0.49, 0.9977], ["Ga", 0.1709, 0.8313, 0.9989], ["Ga", 0.0021, 0.0044, 0.9992], ["Ga", 0.1715, 0.349, 0.9995], ["Ga", 0.3315, 0.6644, 0.0064], ["Ga", 0.3248, 0.1663, 0.9998], ["Ga", 0.5152, 0.4964, 0.9982], ["Ga", 0.6507, 0.8261, 0.9997], ["Ga", 0.5035, 0.0093, 0.0085], ["Ga", 0.6565, 0.3197, 0.9966], ["Ga", 0.8359, 0.6771, 0.9981], ["Ga", 0.8418, 0.1653, 0.9979], ["N", 0.1588, 0.6579, 0.012], ["N", 0.3317, 0.0014, 0.0135], ["N", 0.1639, 0.176, 0.0132], ["N", 0.3474, 0.5051, 0.013], ["N", 0.4926, 0.8359, 0.0156], ["N", 0.4969, 0.3259, 0.0128], ["N", 0.6662, 0.6687, 0.0128], ["N", 0.8268, 0.992, 0.0119], ["N", 0.6772, 0.1688, 0.0137], ["N", 0.8188, 0.4986, 0.0118], ["N", 0.0084, 0.8385, 0.0125], ["N", 0.9991, 0.3365, 0.0127], ["Ga", 0.163, 0.6649, 0.0526], ["Ga", 0.3306, 0.0003, 0.0534], ["Ga", 0.1658, 0.1679, 0.0523], ["Ga", 0.3356, 0.4982, 0.053], ["Ga", 0.5008, 0.8334, 0.0549], ["Ga", 0.5002, 0.3326, 0.0521], ["Ga", 0.6669, 0.6664, 0.0521], ["Ga", 0.8328, 0.9993, 0.0517], ["Ga", 0.6717, 0.1707, 0.0533], ["Ga", 0.8304, 0.5, 0.0514], ["Ga", 0.0003, 0.834, 0.052], ["Ga", 0.9998, 0.3339, 0.0521], ["N", 0.0, 0.5, 0.0657], ["N", 0.1667, 0.8333, 0.0657], ["N", 0.0, 0.0, 0.0657], ["N", 0.1667, 0.3333, 0.0657], ["N", 0.3333, 0.6667, 0.0657], ["N", 0.3333, 0.1667, 0.0657], ["N", 0.5, 0.5, 0.0657], ["N", 0.6667, 0.8333, 0.0657], ["N", 0.5, 0.0, 0.0657], ["N", 0.6667, 0.3333, 0.0657], ["N", 0.8333, 0.6667, 0.0657], ["N", 0.8333, 0.1667, 0.0657], ["Ga", 0.0, 0.5, 0.1055], ["Ga", 0.1667, 0.8333, 0.1055], ["Ga", 0.0, 0.0, 0.1055], ["Ga", 0.1667, 0.3333, 0.1055], ["Ga", 0.3333, 0.6667, 0.1055], ["Ga", 0.3333, 0.1667, 0.1055], ["Ga", 0.5, 0.5, 0.1055], ["Ga", 0.6667, 0.8333, 0.1055], ["Ga", 0.5, 0.0, 0.1055], ["Ga", 0.6667, 0.3333, 0.1055], ["Ga", 0.8333, 0.6667, 0.1055], ["Ga", 0.8333, 0.1667, 0.1055], ["N", 0.1667, 0.6667, 0.1185], ["N", 0.3333, 1.0, 0.1185], ["N", 0.1667, 0.1667, 0.1185], ["N", 0.3333, 0.5, 0.1185], ["N", 0.5, 0.8333, 0.1185], ["N", 0.5, 0.3333, 0.1185], ["N", 0.6667, 0.6667, 0.1185], ["N", 0.8333, 1.0, 0.1185], ["N", 0.6667, 0.1667, 0.1185], ["N", 0.8333, 0.5, 0.1185], ["N", 0.0, 0.8333, 0.1185], ["N", 1.0, 0.3333, 0.1185], ["Ga", 0.1667, 0.6667, 0.1582], ["Ga", 0.3333, 1.0, 0.1582], ["Ga", 0.1667, 0.1667, 0.1582], ["Ga", 0.3333, 0.5, 0.1582], ["Ga", 0.5, 0.8333, 0.1582], ["Ga", 0.5, 0.3333, 0.1582], ["Ga", 0.6667, 0.6667, 0.1582], ["Ga", 0.8333, 1.0, 0.1582], ["Ga", 0.6667, 0.1667, 0.1582], ["Ga", 0.8333, 0.5, 0.1582], ["Ga", 0.0, 0.8333, 0.1582], ["Ga", 1.0, 0.3333, 0.1582], ["N", 0.0, 0.5, 0.1712], ["N", 0.1667, 0.8333, 0.1712], ["N", 0.0, 0.0, 0.1712], ["N", 0.1667, 0.3333, 0.1712], ["N", 0.3333, 0.6667, 0.1712], ["N", 0.3333, 0.1667, 0.1712], ["N", 0.5, 0.5, 0.1712], ["N", 0.6667, 0.8333, 0.1712], ["N", 0.5, 0.0, 0.1712], ["N", 0.6667, 0.3333, 0.1712], ["N", 0.8333, 0.6667, 0.1712], ["N", 0.8333, 0.1667, 0.1712], ["Ga", 0.0, 0.5, 0.211], ["Ga", 0.1667, 0.8333, 0.211], ["Ga", 0.0, 0.0, 0.211], ["Ga", 0.1667, 0.3333, 0.211], ["Ga", 0.3333, 0.6667, 0.211], ["Ga", 0.3333, 0.1667, 0.211], ["Ga", 0.5, 0.5, 0.211], ["Ga", 0.6667, 0.8333, 0.211], ["Ga", 0.5, 0.0, 0.211], ["Ga", 0.6667, 0.3333, 0.211], ["Ga", 0.8333, 0.6667, 0.211], ["Ga", 0.8333, 0.1667, 0.211], ["N", 0.1667, 0.6667, 0.224], ["N", 0.3333, 1.0, 0.224], ["N", 0.1667, 0.1667, 0.224], ["N", 0.3333, 0.5, 0.224], ["N", 0.5, 0.8333, 0.224], ["N", 0.5, 0.3333, 0.224], ["N", 0.6667, 0.6667, 0.224], ["N", 0.8333, 1.0, 0.224], ["N", 0.6667, 0.1667, 0.224], ["N", 0.8333, 0.5, 0.224], ["N", 0.0, 0.8333, 0.224], ["N", 1.0, 0.3333, 0.224], ["H", 0.3333, 1.0, 0.2447], ["H", 0.1667, 0.1667, 0.2447], ["H", 0.3333, 0.5, 0.2447], ["H", 0.5, 0.8333, 0.2447], ["H", 0.6667, 0.6667, 0.2447], ["H", 0.6667, 0.1667, 0.2447], ["H", 0.8333, 0.5, 0.2447], ["H", 0.0, 0.8333, 0.2447], ["H", 1.0, 0.3333, 0.2447], ["O", 0.0183, 0.7788, 0.8451], ["Y", 0.9152, 0.2139, 0.6927], ["Sr", 0.788, 0.2775, 0.9323], ["Sr", 0.9003, 0.552, 0.8667], ["Sr", 0.9109, 0.5522, 0.6879], ["Sr", 0.0563, 0.1296, 0.7503], ["O", 0.3396, 0.0482, 0.9155], ["Sr", 0.5832, 0.2367, 0.6985], ["O", 0.572, 0.8068, 0.9655], ["O", 0.4199, 0.8386, 0.7835], ["O", 0.1042, 0.3235, 0.7208], ["Sr", 0.2359, 0.5469, 0.6935], ["Y", 0.2195, 0.2115, 0.8762], ["O", 0.5914, 0.2189, 0.9638], ["O", 0.2351, 0.2128, 0.7836], ["O", 0.7049, 0.4042, 0.6626], ["O", 0.7077, 0.4866, 0.8359], ["O", 0.7911, 0.013, 0.7175], ["O", 0.8776, 0.2022, 0.6078], ["O", 0.3084, 0.3339, 0.9158], ["Sr", 0.4152, 0.057, 0.6283], ["O", 0.987, 0.7169, 0.9095], ["O", 0.3636, 0.7913, 0.6726], ["O", 0.4702, 0.9922, 0.7198], ["Y", 0.5685, 0.8888, 0.6951], ["O", 0.541, 0.9454, 0.6064], ["O", 0.1093, 0.6336, 0.7219], ["O", 0.553, 0.4783, 0.9613], ["O", 0.1428, 0.9762, 0.7228], ["O", 0.9783, 0.9877, 0.6095], ["Sr", 0.7513, 0.9699, 0.6313], ["O", 0.008, 0.3926, 0.6621], ["O", 0.6693, 0.015, 0.9077], ["Sr", 0.4594, 0.9442, 0.9413], ["O", 0.8492, 0.7385, 0.9631], ["O", 0.1979, 0.4933, 0.5957], ["Sr", 0.7802, 0.3289, 0.8053], ["O", 0.3816, 0.7868, 0.8551], ["O", 0.0462, 0.7957, 0.6691], ["O", 0.4756, 0.6825, 0.7201], ["Y", 0.8015, 0.3049, 0.6384], ["O", 0.3567, 0.7208, 0.9129], ["O", 0.677, 0.8253, 0.8504], ["Sr", 0.9005, 0.8773, 0.8723], ["Y", 0.5569, 0.8214, 0.8862], ["Sr", 0.1139, 0.2476, 0.6288], ["Sr", 0.1629, 0.6812, 0.8057], ["O", 0.037, 0.1178, 0.8483], ["O", 0.8693, 0.1651, 0.9613], ["Sr", 0.3445, 0.9948, 0.761], ["O", 0.8292, 0.32, 0.721], ["Y", 0.017, 0.4357, 0.7498], ["O", 0.6657, 0.3913, 0.9082], ["Y", 0.1328, 0.9551, 0.9385], ["O", 0.4749, 0.3702, 0.7186], ["O", 0.5506, 0.6025, 0.7872], ["Sr", 0.1623, 0.0333, 0.8173], ["Y", 0.7658, 0.6038, 0.9291], ["O", 0.6553, 0.7849, 0.6683], ["Sr", 0.4778, 0.3606, 0.7676], ["O", 0.1948, 0.8507, 0.6078], ["Y", 0.0919, 0.2435, 0.9371], ["Sr", 0.5618, 0.2627, 0.8629], ["O", 0.0203, 0.0341, 0.9626], ["Sr", 0.1327, 0.3329, 0.8104], ["Sr", 0.7908, 0.928, 0.9411], ["Sr", 0.9903, 0.7364, 0.7438], ["Sr", 0.6985, 0.1142, 0.7507], ["Sr", 0.4033, 0.6629, 0.6349], ["O", 0.9222, 0.4773, 0.9623], ["O", 0.8358, 0.6474, 0.6084], ["Sr", 0.5639, 0.9365, 0.823], ["O", 0.6872, 0.1658, 0.8441], ["O", 0.2081, 0.8295, 0.9623], ["Sr", 0.9014, 0.889, 0.6921], ["O", 0.711, 0.118, 0.665], ["O", 0.0475, 0.0568, 0.9074], ["Y", 0.0121, 0.8221, 0.6272], ["O", 0.199, 0.4235, 0.9645], ["O", 0.0247, 0.4544, 0.8428], ["O", 0.5209, 0.6086, 0.6003], ["O", 0.3594, 0.0936, 0.6729], ["Sr", 0.219, 0.5338, 0.8738], ["O", 0.3913, 0.4729, 0.6657], ["O", 0.563, 0.1979, 0.7775], ["Sr", 0.2463, 0.8838, 0.8757], ["Sr", 0.8839, 0.1954, 0.8681], ["Y", 0.4224, 0.6658, 0.7642], ["Sr", 0.5392, 0.5737, 0.8349], ["Sr", 0.4281, 0.5764, 0.9391], ["O", 0.3343, 0.2196, 0.6095], ["Sr", 0.2621, 0.2297, 0.6913], ["O", 0.6716, 0.7182, 0.909], ["O", 0.0253, 0.3572, 0.9076], ["O", 0.9327, 0.5443, 0.7794], ["Y", 0.4566, 0.2697, 0.9353], ["Y", 0.2538, 0.8959, 0.6926], ["O", 0.7879, 0.6569, 0.7121], ["Sr", 0.5687, 0.4465, 0.6293], ["O", 0.1029, 0.8523, 0.7855], ["O", 0.6461, 0.2928, 0.6077], ["O", 0.2119, 0.5265, 0.7775], ["O", 0.2931, 0.1455, 0.9636], ["Sr", 0.857, 0.6829, 0.8047], ["O", 0.9224, 0.2408, 0.7772], ["O", 0.3162, 0.108, 0.8562], ["Sr", 0.1158, 0.6095, 0.9359], ["O", 0.3098, 0.4082, 0.8522], ["O", 0.0188, 0.1174, 0.6691], ["Y", 0.572, 0.5756, 0.6982]]}, "definitions": "The barrier for holes is the channel's valence edge less the insulator's, and that for electrons is the insulator's conduction edge less the channel's. By our own rule, the glass's valence edge passes over one filled level for every 20 anions, which in oxides usually puts it 0.2 to 0.7 eV under the highest, and with nitrogen can put it further. Its conduction edge passes over up to as many empty levels that are spread over fewer than ten atoms.", "run_times": ["r²SCAN and HSE06 on the channel's crystal (4 atoms): 11 s on 16 vCPUs (Intel Xeon).", "melt, quench and vibrations of the glass with PET-MAD, 6 runs (101 atoms): 1,297 to 1,345 s each on 4 vCPUs (AMD EPYC).", "r²SCAN relaxation of the glass in the DFT code, 6 runs (101 atoms): 209 to 614 s each on 16 vCPUs (AMD EPYC, Intel Xeon).", "levels of the glass in the DFT code, once with HSE06 and twice with dielectric-dependent PBE0, 6 runs (101 atoms): 263 to 509 s each on 16 vCPUs (AMD EPYC, Intel Xeon).", "melt and quench of the insulator on the channel with PET-MAD, 10 runs (278 atoms): 696 to 3,234 s each on 16 vCPUs (AMD EPYC, Intel Xeon).", "r²SCAN relaxation of the stack in the DFT code, 10 runs (368 atoms): 458 to 1,152 s each on 16 vCPUs (Intel Xeon)."]}